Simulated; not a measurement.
{"material": "HfB₂ on diamond(110)", "family": "contacts to diamond", "design": {"semiconductor": "diamond", "face": "(110)", "contact": "HfB2", "termination": null}, "name": "HfB₂ on diamond(110)", "semiconductor": "diamond", "semiconductor_face": "(110)", "contact": "HfB2", "contact_structure": "AlB₂ type", "contact_space_group": "P6/mmm", "spin": "none, so any magnetic order is left out", "terminating_element": null, "segregated_element": null, "method": "Periodic cells of alternating semiconductor and contact, each with two interfaces and its own orientation of the contact, which takes the strain. The learned potential PET-MAD chose each cell's endings and arrangement. Our DFT code then relaxed all but the semiconductor's middle in r²SCAN (PAW, 480 eV). A barrier joins r²SCAN's Fermi level to the bulk's HSE06 band edges through the electrostatic potential in that middle, with spin–orbit coupling in the valence edge. It and the interface energy are means of the cell's two interfaces. The interface energy is against the bulk semiconductor and the strained contact, whose strain energy is the learned potential's, at the chemical potentials given, which are in the middle of any range that is left free, and against the pure element for any added atoms. That with no reservoir has each cell at the potentials that favour it least, of those that the two crystals allow. A relaxation has settled once its forces are under 0.12 eV/Å and the next step promises under 0.03 eV, or once they are under 0.35 eV/Å and two steps have gained under 0.03 eV.", "check_against_measurements": {"summary": "This method failed its comparison with measurements on such contacts. Against published hole barriers of 38 contacts on bare or terminated diamond, it was 0.62 eV off (root mean square), and 0.31 eV too high on average. The difference between two contacts or terminations was 0.66 eV off, which ties with the 0.67 eV of predicting none. Compounds and interface energies are unchecked. That comparison came before terminated faces were made to keep their order, and a rerun of most of those cases was no better. The calculated gap is 5.30 eV, against a measured 5.47 (as quoted by Baumann and Nemanich, Journal of Applied Physics 83, 2072, 1998). So these values are this method's, and aren't known to be a real contact's.", "properties": {}}, "notes": ["every interface is clean and at 0 K; the search lets the outer 3 to 4 Å of each crystal mix, which for a reactive metal can take up most or all of the contact, as that may be only 11 Å thick", "the search is short and can miss the lowest arrangement, and the barriers have no image lowering or band bending", "the k-mesh is shifted to leave out the zone's centre, so states at a band's very edge aren't sampled; a negative barrier means that the Fermi level lies in the band, and its size is rough", "VASP supplied the band edges' small steps from the k-mesh to the true extrema, and the spin–orbit shift"], "electron_barrier_eV": 4.14, "hole_barrier_eV": 1.16, "hse06_band_gap_eV": 5.3, "interface_energy_J_per_m2": 5.07, "interface_energy_with_no_reservoir_J_per_m2": 5.67, "values_are": "means over the cells", "cells_without_a_result": 0, "barrier_standard_error_eV": 0.1, "barrier_standard_error_is": "from these cells' scatter", "chemical_potentials_against_the_elements_eV": {"C": 0.0, "Hf": -1.6, "B": -0.8}, "cells": [{"contact_face": "(10-10)", "contact_strains_percent": [3.5, -4.8], "area_angstrom2": 53.8, "formula": "C146B50Hf30", "electron_barrier_eV": 4.24, "hole_barrier_eV": 1.06, "interface_energy_J_per_m2": 4.65, "k_mesh": [4, 4, 1], "largest_force_eV_per_angstrom": 0.349, "relaxation_settled": true, "thickest_mixed_layer_angstrom": 0.0, "contact_atoms": 80, "contact_atoms_over_3.6_angstrom_from_the_semiconductors": 56, "structure_from_the_learned_potential": {"lattice_angstrom": [[0.0, 7.121, 0.0], [-7.553, 0.0, 0.0], [-3.204, -0.978, 31.538]], "species": ["Hf", "Hf", "Hf", "Hf", "Hf", "B", "B", "B", "B", "B", "B", "B", "B", "B", "B", "Hf", "Hf", "Hf", "Hf", "Hf", "C", "C", "C", "C", "C", "C", "C", "C", "C", "C", "C", "C", "C", "C", "C", "C", "C", "C", "C", "C", "C", "C", "C", "C", "C", "C", "C", "C", "C", "C", "C", "C", "C", "C", "C", "C", "C", "C", "C", "C", "C", "C", "C", "C", "C", "C", "C", "C", "C", "C", "C", "C", "C", "C", "C", "C", "C", "C", "C", "C", "C", "C", "C", "C", "C", "C", "C", "C", "C", "C", "C", "C", "C", "C", "C", "C", "C", "C", "C", "C", "C", "C", "C", "C", "C", "C", "C", "C", "C", "C", "C", "C", "C", "C", "C", "C", "C", "C", "C", "C", "C", "C", "C", "C", "C", "C", "C", "C", "C", "C", "C", "C", "C", "C", "C", "C", "C", "C", "C", "C", "C", "C", "C", "C", "C", "C", "C", "C", "C", "C", "C", "C", "C", "C", "C", "C", "C", "C", "C", "C", "C", "C", "C", "C", "C", "C", "Hf", "Hf", "Hf", "Hf", "Hf", "B", "B", "B", "B", "B", "B", "B", "B", "B", "B", "Hf", "Hf", "Hf", "Hf", "Hf", "B", "B", "B", "B", "B", "B", "B", "B", "B", "B", "Hf", "Hf", "Hf", "Hf", "Hf", "B", "B", "B", "B", "B", "B", "B", "B", "B", "B", "Hf", "Hf", "Hf", "Hf", "Hf", "B", "B", "B", "B", "B", "B", "B", "B", "B", "B"], "cartesian_positions_angstrom": [[-4.814, 3.244, -11.673], [-3.309, 0.397, -11.669], [-1.786, 4.676, -11.667], [-6.328, 6.092, -11.662], [-0.295, 1.839, -11.656], [-5.608, 1.119, -10.771], [-4.06, 5.361, -10.766], [-2.533, 2.532, -10.755], [-1.018, 6.821, -10.729], [-7.078, 3.976, -10.718], [-3.291, 3.953, -9.942], [-6.338, 2.543, -9.916], [-0.25, 5.398, -9.911], [-1.808, 1.107, -9.886], [-4.854, 6.782, -9.823], [-4.074, 1.871, -8.904], [-2.545, 6.022, -8.903], [-1.106, 3.311, -8.801], [-5.451, 4.571, -8.793], [-7.118, 0.506, -8.784], [-4.94, 6.951, -8.294], [-5.011, 6.229, -6.958], [-1.274, 5.37, -6.951], [-2.505, 2.594, -6.935], [-5.034, 2.657, -6.939], [-7.557, 6.222, -6.927], [-6.314, 5.373, -6.9], [-7.552, 2.612, -6.895], [-3.76, 5.374, -6.9], [-6.294, 1.817, -6.894], [-1.236, 1.832, -6.837], [-3.766, 1.811, -6.794], [-2.523, 6.198, -6.798], [-2.505, 3.578, -5.688], [-3.775, 4.427, -5.701], [-1.257, 4.446, -5.685], [-6.284, 0.877, -5.674], [-5.038, 3.58, -5.681], [-6.295, 4.459, -5.675], [-7.552, 0.001, -5.66], [-5.028, 0.019, -5.662], [-7.551, 3.593, -5.661], [-1.249, 0.86, -5.671], [-3.772, 0.883, -5.636], [-2.512, 0.019, -5.636], [-5.032, 6.227, -4.418], [-2.503, 2.67, -4.414], [-1.267, 5.349, -4.405], [-5.045, 2.671, -4.412], [-6.3, 1.779, -4.405], [-3.776, 5.33, -4.414], [-7.548, 6.221, -4.402], [-7.554, 2.674, -4.41], [-1.25, 1.776, -4.403], [-6.287, 5.339, -4.4], [-3.776, 1.794, -4.384], [-2.528, 6.231, -4.391], [0.0, 0.0, -3.147], [-1.259, 4.451, -3.147], [0.0, 3.561, -3.147], [-1.259, 0.89, -3.147], [-5.036, 0.0, -3.147], [-6.294, 4.451, -3.147], [-5.036, 3.561, -3.147], [-6.294, 0.89, -3.147], [-2.518, 0.0, -3.147], [-3.777, 4.451, -3.147], [-2.518, 3.561, -3.147], [-3.777, 0.89, -3.147], [-6.294, 1.78, -1.888], [0.0, 6.231, -1.888], [-6.294, 5.341, -1.888], [0.0, 2.67, -1.888], [-3.777, 1.78, -1.888], [-5.036, 6.231, -1.888], [-3.777, 5.341, -1.888], [-5.036, 2.67, -1.888], [-1.259, 1.78, -1.888], [-2.518, 6.231, -1.888], [-1.259, 5.341, -1.888], [-2.518, 2.67, -1.888], [-5.036, 3.561, -0.629], [-6.294, 0.89, -0.629], [-5.036, 0.0, -0.629], [-6.294, 4.451, -0.629], [-2.518, 3.561, -0.629], [-3.777, 0.89, -0.629], [-2.518, 0.0, -0.629], [-3.777, 4.451, -0.629], [0.0, 3.561, -0.629], [-1.259, 0.89, -0.629], [0.0, 0.0, -0.629], [-1.259, 4.451, -0.629], [-3.777, 5.341, 0.629], [-5.036, 2.67, 0.629], [-3.777, 1.78, 0.629], [-5.036, 6.231, 0.629], [-1.259, 5.341, 0.629], [-2.518, 2.67, 0.629], [-1.259, 1.78, 0.629], [-2.518, 6.231, 0.629], [-6.294, 5.341, 0.629], [-7.553, 2.67, 0.629], [-6.294, 1.78, 0.629], [-7.553, 6.231, 0.629], [-2.518, 0.0, 1.888], [-3.777, 4.451, 1.888], [-2.518, 3.561, 1.888], [-3.777, 0.89, 1.888], [0.0, 0.0, 1.888], [-1.259, 4.451, 1.888], [0.0, 3.561, 1.888], [-1.259, 0.89, 1.888], [-5.036, 0.0, 1.888], [-6.294, 4.451, 1.888], [-5.036, 3.561, 1.888], [-6.294, 0.89, 1.888], [-1.259, 1.78, 3.147], [-2.518, 6.231, 3.147], [-1.259, 5.341, 3.147], [-2.518, 2.67, 3.147], [-6.294, 1.78, 3.147], [-7.553, 6.231, 3.147], [-6.294, 5.341, 3.147], [-7.553, 2.67, 3.147], [-3.777, 1.78, 3.147], [-5.036, 6.231, 3.147], [-3.777, 5.341, 3.147], [-5.036, 2.67, 3.147], [-3.766, 0.895, 4.393], [-5.037, 3.557, 4.395], [0.007, 3.562, 4.407], [-0.007, 0.001, 4.409], [-6.295, 0.888, 4.409], [-1.25, 4.454, 4.404], [-5.029, 0.002, 4.414], [-1.265, 0.899, 4.411], [-3.783, 4.459, 4.415], [-6.289, 4.458, 4.416], [-2.514, -0.007, 4.417], [-2.515, 3.573, 4.411], [-3.768, 1.795, 5.651], [-5.032, 2.656, 5.648], [-0.003, 6.208, 5.666], [-2.515, 2.665, 5.661], [-7.547, 2.676, 5.674], [-6.297, 1.814, 5.675], [-1.262, 1.798, 5.685], [-1.255, 5.336, 5.678], [-2.509, 6.216, 5.692], [-6.291, 5.364, 5.697], [-5.034, 6.221, 5.696], [-3.768, 5.363, 5.704], [-3.785, 0.854, 6.8], [-5.02, 3.6, 6.806], [-6.316, 0.844, 6.846], [-1.254, 0.852, 6.904], [-7.551, 0.059, 6.901], [-3.782, 4.42, 6.908], [-1.231, 4.422, 6.904], [-7.538, 3.58, 6.939], [-5.051, 0.079, 6.943], [-2.514, 0.014, 6.95], [-6.268, 4.428, 6.955], [-2.533, 3.564, 6.964], [-2.612, 2.844, 8.298], [-0.43, 2.173, 8.793], [-2.099, 5.224, 8.8], [-6.446, 6.486, 8.808], [-3.478, 0.804, 8.913], [-5.001, 3.772, 8.914], [-2.691, 3.007, 9.83], [-5.737, 1.566, 9.893], [-7.295, 4.395, 9.916], [-1.206, 0.129, 9.92], [-4.255, 5.842, 9.947], [-0.47, 5.818, 10.726], [-6.53, 2.972, 10.739], [-5.018, 0.14, 10.762], [-3.488, 4.43, 10.773], [-1.939, 1.553, 10.777], [-7.253, 0.834, 11.661], [-1.22, 3.702, 11.667], [-5.761, 5.117, 11.673], [-4.238, 2.275, 11.675], [-2.732, 6.551, 11.677], [-5.002, 0.141, 12.605], [-6.512, 2.976, 12.596], [-1.973, 1.571, 12.591], [-0.468, 5.83, 12.597], [-3.478, 4.405, 12.598], [-5.753, 1.558, 13.502], [-7.268, 4.404, 13.5], [-2.728, 2.985, 13.502], [-1.218, 0.136, 13.5], [-4.244, 5.833, 13.501], [-0.465, 2.272, 14.412], [-1.978, 5.123, 14.41], [-4.999, 3.696, 14.407], [-3.487, 0.85, 14.407], [-6.509, 6.543, 14.409], [-5.754, 1.56, 15.318], [-7.264, 4.407, 15.318], [-2.731, 2.984, 15.318], [-1.222, 0.137, 15.316], [-4.243, 5.832, 15.316], [-6.508, 2.984, 16.23], [-0.466, 5.832, 16.228], [-3.487, 4.409, 16.228], [-1.976, 1.558, 16.229], [-4.997, 0.135, 16.227], [-1.221, 3.694, 17.131], [-2.734, 6.546, 17.13], [-5.753, 5.122, 17.135], [-4.243, 2.274, 17.132], [-7.265, 0.846, 17.134], [-6.507, 2.983, 18.044], [-0.47, 5.83, 18.044], [-3.483, 4.411, 18.046], [-1.98, 1.559, 18.045], [-4.998, 0.135, 18.044], [-7.272, 4.411, 18.947], [-1.224, 0.124, 18.954], [-4.238, 5.84, 18.95], [-2.729, 2.986, 18.948], [-5.748, 1.553, 18.94]]}, "structure_relaxed_in_r2scan": {"lattice_angstrom": [[0.0, 7.121, 0.0], [-7.553, 0.0, 0.0], [-3.467, -1.233, 31.616]], "species": ["Hf", "Hf", "Hf", "Hf", "Hf", "B", "B", "B", "B", "B", "B", "B", "B", "B", "B", "Hf", "Hf", "Hf", "Hf", "Hf", "C", "C", "C", "C", "C", "C", "C", "C", "C", "C", "C", "C", "C", "C", "C", "C", "C", "C", "C", "C", "C", "C", "C", "C", "C", "C", "C", "C", "C", "C", "C", "C", "C", "C", "C", "C", "C", "C", "C", "C", "C", "C", "C", "C", "C", "C", "C", "C", "C", "C", "C", "C", "C", "C", "C", "C", "C", "C", "C", "C", "C", "C", "C", "C", "C", "C", "C", "C", "C", "C", "C", "C", "C", "C", "C", "C", "C", "C", "C", "C", "C", "C", "C", "C", "C", "C", "C", "C", "C", "C", "C", "C", "C", "C", "C", "C", "C", "C", "C", "C", "C", "C", "C", "C", "C", "C", "C", "C", "C", "C", "C", "C", "C", "C", "C", "C", "C", "C", "C", "C", "C", "C", "C", "C", "C", "C", "C", "C", "C", "C", "C", "C", "C", "C", "C", "C", "C", "C", "C", "C", "C", "C", "C", "C", "C", "C", "Hf", "Hf", "Hf", "Hf", "Hf", "B", "B", "B", "B", "B", "B", "B", "B", "B", "B", "Hf", "Hf", "Hf", "Hf", "Hf", "B", "B", "B", "B", "B", "B", "B", "B", "B", "B", "Hf", "Hf", "Hf", "Hf", "Hf", "B", "B", "B", "B", "B", "B", "B", "B", "B", "B", "Hf", "Hf", "Hf", "Hf", "Hf", "B", "B", "B", "B", "B", "B", "B", "B", "B", "B"], "cartesian_positions_angstrom": [[-4.654, 3.392, -11.686], [-3.146, 0.552, -11.69], [-1.616, 4.825, -11.686], [-6.177, 6.245, -11.689], [-0.135, 1.989, -11.695], [-5.447, 1.274, -10.775], [-3.905, 5.52, -10.769], [-2.36, 2.691, -10.777], [-0.854, 6.97, -10.787], [-6.914, 4.118, -10.746], [-3.136, 4.105, -9.938], [-6.202, 2.695, -9.918], [-0.092, 5.549, -9.935], [-1.638, 1.259, -9.914], [-4.655, 6.928, -9.815], [-3.891, 2.002, -8.934], [-2.337, 6.198, -8.916], [-0.947, 3.498, -8.813], [-5.299, 4.721, -8.813], [-6.958, 0.624, -8.794], [-4.824, 7.082, -8.264], [-4.992, 6.25, -6.959], [-1.27, 5.369, -6.943], [-2.482, 2.593, -6.93], [-5.027, 2.639, -6.905], [-7.581, 6.254, -6.943], [-6.339, 5.383, -6.943], [-7.556, 2.569, -6.908], [-3.77, 5.391, -6.88], [-6.283, 1.815, -6.844], [-1.243, 1.829, -6.749], [-3.762, 1.82, -6.774], [-2.534, 6.192, -6.807], [-2.512, 3.584, -5.701], [-3.781, 4.435, -5.702], [-1.256, 4.444, -5.702], [-6.294, 0.879, -5.66], [-5.039, 3.584, -5.689], [-6.294, 4.478, -5.701], [-7.553, -0.012, -5.667], [-5.047, 0.008, -5.653], [-7.549, 3.599, -5.682], [-1.252, 0.838, -5.656], [-3.78, 0.871, -5.65], [-2.518, 0.005, -5.649], [-5.033, 6.223, -4.413], [-2.515, 2.679, -4.422], [-1.261, 5.337, -4.411], [-5.038, 2.678, -4.411], [-6.292, 1.79, -4.398], [-3.771, 5.338, -4.407], [-7.56, 6.228, -4.406], [-7.551, 2.676, -4.418], [-1.259, 1.792, -4.402], [-6.301, 5.347, -4.401], [-3.778, 1.789, -4.393], [-2.516, 6.229, -4.4], [0.0, 0.0, -3.147], [-1.259, 4.451, -3.147], [0.0, 3.561, -3.147], [-1.259, 0.89, -3.147], [-5.036, 0.0, -3.147], [-6.294, 4.451, -3.147], [-5.036, 3.561, -3.147], [-6.294, 0.89, -3.147], [-2.518, 0.0, -3.147], [-3.777, 4.451, -3.147], [-2.518, 3.561, -3.147], [-3.777, 0.89, -3.147], [-6.294, 1.78, -1.888], [0.0, 6.231, -1.888], [-6.294, 5.341, -1.888], [0.0, 2.67, -1.888], [-3.777, 1.78, -1.888], [-5.036, 6.231, -1.888], [-3.777, 5.341, -1.888], [-5.036, 2.67, -1.888], [-1.259, 1.78, -1.888], [-2.518, 6.231, -1.888], [-1.259, 5.341, -1.888], [-2.518, 2.67, -1.888], [-5.036, 3.561, -0.629], [-6.294, 0.89, -0.629], [-5.036, 0.0, -0.629], [-6.294, 4.451, -0.629], [-2.518, 3.561, -0.629], [-3.777, 0.89, -0.629], [-2.518, 0.0, -0.629], [-3.777, 4.451, -0.629], [0.0, 3.561, -0.629], [-1.259, 0.89, -0.629], [0.0, 0.0, -0.629], [-1.259, 4.451, -0.629], [-3.777, 5.341, 0.629], [-5.036, 2.67, 0.629], [-3.777, 1.78, 0.629], [-5.036, 6.231, 0.629], [-1.259, 5.341, 0.629], [-2.518, 2.67, 0.629], [-1.259, 1.78, 0.629], [-2.518, 6.231, 0.629], [-6.294, 5.341, 0.629], [-7.553, 2.67, 0.629], [-6.294, 1.78, 0.629], [-7.553, 6.231, 0.629], [-2.518, 0.0, 1.888], [-3.777, 4.451, 1.888], [-2.518, 3.561, 1.888], [-3.777, 0.89, 1.888], [0.0, 0.0, 1.888], [-1.259, 4.451, 1.888], [0.0, 3.561, 1.888], [-1.259, 0.89, 1.888], [-5.036, 0.0, 1.888], [-6.294, 4.451, 1.888], [-5.036, 3.561, 1.888], [-6.294, 0.89, 1.888], [-1.259, 1.78, 3.147], [-2.518, 6.231, 3.147], [-1.259, 5.341, 3.147], [-2.518, 2.67, 3.147], [-6.294, 1.78, 3.147], [-7.553, 6.231, 3.147], [-6.294, 5.341, 3.147], [-7.553, 2.67, 3.147], [-3.777, 1.78, 3.147], [-5.036, 6.231, 3.147], [-3.777, 5.341, 3.147], [-5.036, 2.67, 3.147], [-3.771, 0.886, 4.396], [-5.031, 3.571, 4.396], [0.008, 3.567, 4.406], [0.002, -0.005, 4.419], [-6.293, 0.882, 4.404], [-1.248, 4.449, 4.403], [-5.034, -0.003, 4.42], [-1.255, 0.886, 4.402], [-3.775, 4.458, 4.409], [-6.29, 4.456, 4.41], [-2.511, -0.004, 4.413], [-2.513, 3.57, 4.412], [-3.776, 1.8, 5.654], [-5.03, 2.672, 5.648], [0.004, 6.19, 5.678], [-2.513, 2.666, 5.654], [-7.543, 2.687, 5.665], [-6.294, 1.836, 5.66], [-1.257, 1.809, 5.664], [-1.253, 5.32, 5.7], [-2.508, 6.212, 5.688], [-6.284, 5.35, 5.7], [-5.028, 6.213, 5.698], [-3.763, 5.358, 5.705], [-3.777, 0.851, 6.778], [-5.01, 3.609, 6.807], [-6.304, 0.841, 6.756], [-1.261, 0.859, 6.839], [-7.545, 0.1, 6.902], [-3.771, 4.407, 6.881], [-1.208, 4.41, 6.931], [-7.518, 3.543, 6.942], [-5.059, 0.084, 6.929], [-2.509, 0.027, 6.91], [-6.274, 4.427, 6.94], [-2.548, 3.552, 6.957], [-2.691, 2.743, 8.273], [-0.551, 2.082, 8.796], [-2.208, 5.104, 8.813], [-6.558, 6.338, 8.815], [-3.608, 0.702, 8.934], [-5.157, 3.632, 8.92], [-2.842, 2.901, 9.823], [-5.856, 1.455, 9.915], [-7.408, 4.283, 9.935], [-1.297, 0.015, 9.922], [-4.363, 5.726, 9.941], [-0.582, 5.715, 10.748], [-6.644, 2.864, 10.787], [-5.137, 0.022, 10.78], [-3.591, 4.312, 10.774], [-2.051, 1.44, 10.781], [-7.36, 0.725, 11.698], [-1.317, 3.59, 11.694], [-5.88, 5.01, 11.69], [-4.349, 2.162, 11.696], [-2.84, 6.443, 11.69], [-5.109, 0.026, 12.628], [-6.616, 2.867, 12.625], [-2.079, 1.463, 12.618], [-0.576, 5.724, 12.629], [-3.583, 4.292, 12.616], [-5.86, 1.455, 13.525], [-7.375, 4.298, 13.524], [-2.834, 2.877, 13.522], [-1.324, 0.03, 13.522], [-4.352, 5.72, 13.516], [-0.572, 2.164, 14.45], [-2.084, 5.018, 14.443], [-5.103, 3.59, 14.449], [-3.591, 0.742, 14.444], [-6.616, 6.437, 14.445], [-5.856, 1.454, 15.359], [-7.367, 4.301, 15.36], [-2.835, 2.878, 15.357], [-1.326, 0.029, 15.359], [-4.344, 5.726, 15.355], [-6.614, 2.88, 16.266], [-0.569, 5.728, 16.263], [-3.591, 4.305, 16.26], [-2.078, 1.456, 16.261], [-5.101, 0.031, 16.262], [-1.321, 3.587, 17.177], [-2.833, 6.441, 17.17], [-5.856, 5.016, 17.171], [-4.342, 2.168, 17.174], [-7.367, 0.743, 17.176], [-6.606, 2.885, 18.104], [-0.571, 5.729, 18.099], [-3.584, 4.308, 18.096], [-2.081, 1.454, 18.097], [-5.099, 0.029, 18.095], [-7.377, 4.312, 19.005], [-1.329, 0.019, 19.003], [-4.344, 5.737, 18.994], [-2.83, 2.88, 18.99], [-5.851, 1.457, 18.992]]}}, {"contact_face": "(10-11)", "contact_strains_percent": [-1.2, -1.7], "area_angstrom2": 53.8, "formula": "C169B48Hf24", "electron_barrier_eV": 4.04, "hole_barrier_eV": 1.26, "interface_energy_J_per_m2": 5.49, "k_mesh": [4, 4, 1], "largest_force_eV_per_angstrom": 0.323, "relaxation_settled": true, "thickest_mixed_layer_angstrom": 0.1, "contact_atoms": 72, "contact_atoms_over_3.6_angstrom_from_the_semiconductors": 46, "structure_from_the_learned_potential": {"lattice_angstrom": [[5.035, 3.561, 0.0], [-5.035, 7.121, 0.0], [-3.599, 0.066, 31.109]], "species": ["B", "B", "B", "B", "Hf", "Hf", "Hf", "Hf", "B", "B", "B", "B", "B", "B", "B", "B", "Hf", "Hf", "Hf", "Hf", "B", "B", "B", "B", "C", "C", "C", "C", "C", "C", "C", "C", "C", "C", "C", "C", "C", "C", "C", "C", "C", "C", "C", "C", "C", "C", "C", "C", "C", "C", "C", "C", "C", "C", "C", "C", "C", "C", "C", "C", "C", "C", "C", "C", "C", "C", "C", "C", "C", "C", "C", "C", "C", "C", "C", "C", "C", "C", "C", "C", "C", "C", "C", "C", "C", "C", "C", "C", "C", "C", "C", "C", "C", "C", "C", "C", "C", "C", "C", "C", "C", "C", "C", "C", "C", "C", "C", "C", "C", "C", "C", "C", "C", "C", "C", "C", "C", "C", "C", "C", "C", "C", "C", "C", "C", "C", "C", "C", "C", "C", "C", "C", "C", "C", "C", "C", "C", "C", "C", "C", "C", "C", "C", "C", "C", "C", "C", "C", "C", "C", "C", "C", "C", "C", "C", "C", "C", "C", "C", "C", "C", "C", "C", "C", "C", "C", "C", "C", "C", "C", "C", "C", "C", "C", "C", "C", "C", "C", "C", "C", "C", "C", "C", "C", "C", "C", "C", "C", "C", "C", "C", "C", "B", "C", "B", "B", "B", "Hf", "Hf", "Hf", "Hf", "B", "B", "B", "B", "B", "B", "B", "B", "Hf", "Hf", "Hf", "Hf", "B", "B", "B", "B", "B", "B", "B", "B", "Hf", "Hf", "Hf", "Hf", "B", "B", "B", "B", "B", "B", "B", "B", "Hf", "Hf", "Hf", "Hf", "B", "B", "B", "B"], "cartesian_positions_angstrom": [[-0.679, 9.063, -11.41], [-1.942, 2.833, -11.407], [-3.196, 7.279, -11.4], [0.571, 4.614, -11.386], [0.397, 2.157, -11.056], [-3.346, 4.857, -11.056], [2.938, 3.942, -11.018], [-0.836, 6.608, -11.016], [-2.255, 8.599, -10.716], [1.541, 5.945, -10.699], [-4.772, 6.844, -10.67], [-1.009, 4.16, -10.661], [2.106, 2.392, -9.416], [0.93, 6.877, -9.366], [-0.407, 0.591, -9.192], [-1.633, 5.062, -9.166], [-0.495, 8.871, -8.929], [0.671, 4.403, -8.879], [-1.788, 2.581, -8.848], [-3.038, 7.114, -8.814], [0.662, 1.871, -8.562], [-0.52, 6.469, -8.547], [1.802, 8.113, -8.499], [2.952, 3.579, -8.452], [1.288, 1.834, -6.978], [-3.728, 5.308, -6.976], [-0.03, 2.661, -6.96], [-0.06, 6.147, -6.96], [2.586, 2.731, -6.95], [1.255, 5.365, -6.895], [0.029, 9.7, -6.873], [-1.242, 8.937, -6.85], [-2.497, 6.181, -6.848], [-1.294, 1.865, -6.8], [2.494, 6.197, -6.795], [-1.284, 5.39, -6.748], [-5.007, 7.126, -5.715], [-3.762, 8.011, -5.714], [-0.013, 7.133, -5.684], [3.789, 4.43, -5.688], [1.251, 7.981, -5.674], [1.254, 4.445, -5.667], [2.523, 3.577, -5.672], [0.004, 3.581, -5.67], [-1.264, 7.997, -5.665], [-1.269, 4.416, -5.662], [-2.522, 7.136, -5.649], [2.501, 7.127, -5.633], [1.265, 1.779, -4.431], [0.004, 6.231, -4.411], [-3.78, 5.344, -4.414], [0.011, 2.663, -4.412], [0.006, 9.796, -4.41], [2.52, 2.676, -4.414], [-1.255, 8.901, -4.406], [-1.25, 1.774, -4.399], [1.257, 5.335, -4.402], [-2.521, 6.241, -4.399], [-1.257, 5.348, -4.392], [2.512, 6.226, -4.381], [-2.518, 7.121, -3.147], [1.259, 8.011, -3.147], [2.518, 3.561, -3.147], [-3.777, 8.011, -3.147], [0.0, 3.561, -3.147], [3.777, 4.451, -3.147], [0.0, 7.121, -3.147], [-1.259, 4.451, -3.147], [0.0, 0.0, -3.147], [-1.259, 8.011, -3.147], [-2.518, 3.561, -3.147], [1.259, 4.451, -3.147], [-1.259, 8.902, -1.888], [-2.518, 6.231, -1.888], [3.777, 5.341, -1.888], [2.518, 2.67, -1.888], [1.259, 5.341, -1.888], [0.0, 2.67, -1.888], [-3.777, 5.341, -1.888], [0.0, 6.231, -1.888], [1.259, 1.78, -1.888], [0.0, 9.792, -1.888], [-1.259, 5.341, -1.888], [2.518, 6.231, -1.888], [0.0, 0.0, -0.629], [-1.259, 8.011, -0.629], [0.0, 3.561, -0.629], [3.777, 4.451, -0.629], [-2.518, 3.561, -0.629], [1.259, 4.451, -0.629], [-2.518, 7.121, -0.629], [1.259, 8.011, -0.629], [2.518, 3.561, -0.629], [1.259, 0.89, -0.629], [0.0, 7.121, -0.629], [-1.259, 4.451, -0.629], [1.259, 1.78, 0.629], [0.0, 9.792, 0.629], [1.259, 5.341, 0.629], [0.0, 2.67, 0.629], [-1.259, 5.341, 0.629], [2.518, 6.231, 0.629], [-1.259, 8.902, 0.629], [-2.518, 6.231, 0.629], [-1.259, 1.78, 0.629], [2.518, 2.67, 0.629], [-3.777, 5.341, 0.629], [0.0, 6.231, 0.629], [2.518, 3.561, 1.888], [1.259, 0.89, 1.888], [-2.518, 3.561, 1.888], [1.259, 4.451, 1.888], [0.0, 7.121, 1.888], [-1.259, 4.451, 1.888], [0.0, 0.0, 1.888], [-1.259, 8.011, 1.888], [0.0, 3.561, 1.888], [3.777, 4.451, 1.888], [-2.518, 7.121, 1.888], [1.259, 8.011, 1.888], [-1.259, 1.78, 3.147], [2.518, 2.67, 3.147], [-1.259, 5.341, 3.147], [2.518, 6.231, 3.147], [-3.777, 5.341, 3.147], [0.0, 6.231, 3.147], [1.259, 1.78, 3.147], [0.0, 9.792, 3.147], [1.259, 5.341, 3.147], [0.0, 2.67, 3.147], [-1.259, 8.902, 3.147], [-2.518, 6.231, 3.147], [-2.514, 3.557, 4.399], [0.001, 7.118, 4.405], [-2.517, 7.12, 4.405], [2.519, 3.557, 4.403], [0.002, 3.561, 4.409], [3.778, 4.448, 4.4], [1.26, 8.011, 4.4], [1.261, 4.452, 4.4], [-1.257, 4.453, 4.401], [-1.257, 8.014, 4.41], [1.258, 0.892, 4.406], [-5.035, 7.119, 4.41], [2.526, 6.224, 5.648], [0.002, 6.228, 5.661], [1.262, 5.34, 5.655], [-2.51, 6.228, 5.658], [-1.248, 1.773, 5.657], [0.003, 2.67, 5.674], [-3.775, 5.341, 5.66], [2.521, 2.673, 5.666], [-1.251, 5.336, 5.66], [1.26, 1.782, 5.668], [-1.257, 8.904, 5.681], [0.003, 9.789, 5.674], [-2.511, 3.551, 6.898], [1.26, 8.009, 6.913], [1.268, 4.452, 6.92], [-0.002, 7.123, 6.918], [3.791, 4.447, 6.919], [-2.517, 7.122, 6.917], [2.528, 3.556, 6.925], [-1.253, 4.446, 6.916], [-3.776, 8.01, 6.925], [0.011, 3.564, 6.944], [0.004, -0.002, 6.941], [-1.259, 8.014, 6.951], [2.53, 6.22, 8.14], [1.268, 5.353, 8.157], [-2.516, 6.223, 8.167], [-1.252, 5.352, 8.174], [0.004, 6.215, 8.175], [-1.244, 1.778, 8.185], [-3.769, 5.352, 8.187], [2.526, 2.675, 8.205], [1.275, 1.795, 8.207], [0.01, 9.777, 8.223], [0.007, 2.659, 8.23], [-1.257, 8.921, 8.242], [1.26, 7.959, 9.354], [-2.49, 3.569, 9.366], [0.012, 7.153, 9.367], [-3.74, 7.984, 9.392], [2.531, 3.591, 9.4], [3.763, 4.428, 9.406], [-2.515, 7.096, 9.411], [-1.275, 4.463, 9.428], [1.255, 4.468, 9.443], [-0.012, 3.617, 9.483], [-1.286, 7.94, 9.52], [-4.958, 7.151, 9.523], [2.538, 6.206, 10.636], [1.363, 5.28, 10.71], [-4.454, 6.422, 11.037], [-1.658, 8.296, 11.132], [-0.536, 3.756, 11.213], [-1.959, 5.766, 11.3], [1.834, 3.016, 11.447], [-0.571, 1.281, 11.5], [0.635, 7.461, 11.517], [-3.297, 7.76, 11.819], [0.407, 5.008, 11.888], [-0.817, 9.522, 11.939], [-1.961, 3.336, 12.009], [-0.177, 5.965, 13.262], [3.584, 3.328, 13.287], [1.105, 1.52, 13.295], [-2.684, 4.226, 13.3], [-4.105, 6.215, 13.598], [-1.591, 7.974, 13.618], [2.191, 5.312, 13.674], [-0.308, 3.522, 13.686], [-1.748, 5.542, 13.998], [0.774, 7.31, 14.004], [-0.481, 1.082, 14.008], [2.034, 2.862, 14.011], [-1.121, 1.983, 15.436], [1.401, 3.765, 15.442], [-2.38, 6.441, 15.419], [0.133, 8.222, 15.417], [-0.023, 5.774, 15.786], [-2.539, 3.994, 15.792], [3.756, 3.102, 15.784], [1.24, 1.319, 15.787], [-0.176, 3.322, 16.157], [2.339, 5.104, 16.14], [-1.437, 7.775, 16.136], [-3.957, 5.994, 16.13], [-0.812, 4.218, 17.582], [1.706, 5.998, 17.574], [-2.068, 8.669, 17.566], [-4.585, 6.888, 17.574], [0.292, 8.003, 17.923], [-2.228, 6.222, 17.916], [-0.969, 1.77, 17.919], [1.551, 3.55, 17.927], [0.13, 5.555, 18.282], [-2.387, 3.774, 18.296], [3.911, 2.884, 18.28], [1.395, 1.101, 18.285]]}, "structure_relaxed_in_r2scan": {"lattice_angstrom": [[5.035, 3.561, 0.0], [-5.035, 7.121, 0.0], [-3.622, 0.14, 31.175]], "species": ["B", "B", "B", "B", "Hf", "Hf", "Hf", "Hf", "B", "B", "B", "B", "B", "B", "B", "B", "Hf", "Hf", "Hf", "Hf", "B", "B", "B", "B", "C", "C", "C", "C", "C", "C", "C", "C", "C", "C", "C", "C", "C", "C", "C", "C", "C", "C", "C", "C", "C", "C", "C", "C", "C", "C", "C", "C", "C", "C", "C", "C", "C", "C", "C", "C", "C", "C", "C", "C", "C", "C", "C", "C", "C", "C", "C", "C", "C", "C", "C", "C", "C", "C", "C", "C", "C", "C", "C", "C", "C", "C", "C", "C", "C", "C", "C", "C", "C", "C", "C", "C", "C", "C", "C", "C", "C", "C", "C", "C", "C", "C", "C", "C", "C", "C", "C", "C", "C", "C", "C", "C", "C", "C", "C", "C", "C", "C", "C", "C", "C", "C", "C", "C", "C", "C", "C", "C", "C", "C", "C", "C", "C", "C", "C", "C", "C", "C", "C", "C", "C", "C", "C", "C", "C", "C", "C", "C", "C", "C", "C", "C", "C", "C", "C", "C", "C", "C", "C", "C", "C", "C", "C", "C", "C", "C", "C", "C", "C", "C", "C", "C", "C", "C", "C", "C", "C", "C", "C", "C", "C", "C", "C", "C", "C", "C", "C", "C", "B", "C", "B", "B", "B", "Hf", "Hf", "Hf", "Hf", "B", "B", "B", "B", "B", "B", "B", "B", "Hf", "Hf", "Hf", "Hf", "B", "B", "B", "B", "B", "B", "B", "B", "Hf", "Hf", "Hf", "Hf", "B", "B", "B", "B", "B", "B", "B", "B", "Hf", "Hf", "Hf", "Hf", "B", "B", "B", "B"], "cartesian_positions_angstrom": [[-0.695, 9.076, -11.423], [-1.96, 2.845, -11.431], [-3.207, 7.288, -11.399], [0.56, 4.623, -11.398], [0.389, 2.165, -11.051], [-3.356, 4.853, -11.04], [2.925, 3.944, -11.025], [-0.845, 6.615, -11.016], [-2.27, 8.622, -10.729], [1.527, 5.951, -10.715], [-4.786, 6.853, -10.682], [-1.02, 4.168, -10.683], [2.092, 2.424, -9.41], [0.914, 6.875, -9.366], [-0.424, 0.599, -9.186], [-1.659, 5.084, -9.219], [-0.516, 8.876, -8.938], [0.67, 4.421, -8.875], [-1.804, 2.624, -8.892], [-3.052, 7.133, -8.783], [0.65, 1.881, -8.54], [-0.563, 6.461, -8.555], [1.789, 8.138, -8.519], [2.97, 3.614, -8.438], [1.289, 1.832, -6.955], [-3.722, 5.307, -6.95], [-0.021, 2.656, -6.938], [-0.057, 6.153, -6.944], [2.586, 2.73, -6.933], [1.258, 5.368, -6.862], [0.038, 9.708, -6.872], [-1.248, 8.932, -6.852], [-2.499, 6.198, -6.841], [-1.295, 1.85, -6.794], [2.5, 6.19, -6.789], [-1.282, 5.431, -6.676], [-5.012, 7.127, -5.707], [-3.766, 8.018, -5.699], [-0.012, 7.142, -5.671], [3.783, 4.425, -5.679], [1.259, 7.979, -5.677], [1.257, 4.448, -5.664], [2.52, 3.573, -5.671], [0.006, 3.58, -5.669], [-1.26, 8.006, -5.665], [-1.268, 4.407, -5.644], [-2.515, 7.139, -5.64], [2.504, 7.128, -5.636], [1.265, 1.787, -4.416], [0.001, 6.229, -4.413], [-3.779, 5.346, -4.413], [0.004, 2.662, -4.417], [0.007, 9.79, -4.41], [2.524, 2.672, -4.411], [-1.254, 8.907, -4.404], [-1.25, 1.777, -4.404], [1.258, 5.337, -4.4], [-2.516, 6.234, -4.394], [-1.256, 5.355, -4.383], [2.516, 6.221, -4.389], [-2.518, 7.121, -3.147], [1.259, 8.011, -3.147], [2.518, 3.561, -3.147], [-3.777, 8.011, -3.147], [0.0, 3.561, -3.147], [3.777, 4.451, -3.147], [0.0, 7.121, -3.147], [-1.259, 4.451, -3.147], [0.0, 0.0, -3.147], [-1.259, 8.011, -3.147], [-2.518, 3.561, -3.147], [1.259, 4.451, -3.147], [-1.259, 8.902, -1.888], [-2.518, 6.231, -1.888], [3.777, 5.341, -1.888], [2.518, 2.67, -1.888], [1.259, 5.341, -1.888], [0.0, 2.67, -1.888], [-3.777, 5.341, -1.888], [0.0, 6.231, -1.888], [1.259, 1.78, -1.888], [0.0, 9.792, -1.888], [-1.259, 5.341, -1.888], [2.518, 6.231, -1.888], [0.0, 0.0, -0.629], [-1.259, 8.011, -0.629], [0.0, 3.561, -0.629], [3.777, 4.451, -0.629], [-2.518, 3.561, -0.629], [1.259, 4.451, -0.629], [-2.518, 7.121, -0.629], [1.259, 8.011, -0.629], [2.518, 3.561, -0.629], [1.259, 0.89, -0.629], [0.0, 7.121, -0.629], [-1.259, 4.451, -0.629], [1.259, 1.78, 0.629], [0.0, 9.792, 0.629], [1.259, 5.341, 0.629], [0.0, 2.67, 0.629], [-1.259, 5.341, 0.629], [2.518, 6.231, 0.629], [-1.259, 8.902, 0.629], [-2.518, 6.231, 0.629], [-1.259, 1.78, 0.629], [2.518, 2.67, 0.629], [-3.777, 5.341, 0.629], [0.0, 6.231, 0.629], [2.518, 3.561, 1.888], [1.259, 0.89, 1.888], [-2.518, 3.561, 1.888], [1.259, 4.451, 1.888], [0.0, 7.121, 1.888], [-1.259, 4.451, 1.888], [0.0, 0.0, 1.888], [-1.259, 8.011, 1.888], [0.0, 3.561, 1.888], [3.777, 4.451, 1.888], [-2.518, 7.121, 1.888], [1.259, 8.011, 1.888], [-1.259, 1.78, 3.147], [2.518, 2.67, 3.147], [-1.259, 5.341, 3.147], [2.518, 6.231, 3.147], [-3.777, 5.341, 3.147], [0.0, 6.231, 3.147], [1.259, 1.78, 3.147], [0.0, 9.792, 3.147], [1.259, 5.341, 3.147], [0.0, 2.67, 3.147], [-1.259, 8.902, 3.147], [-2.518, 6.231, 3.147], [-2.521, 3.561, 4.399], [-0.004, 7.127, 4.404], [-2.524, 7.116, 4.408], [2.515, 3.564, 4.405], [-0.004, 3.558, 4.409], [3.777, 4.451, 4.407], [1.256, 8.012, 4.405], [1.252, 4.449, 4.406], [-1.261, 4.449, 4.405], [-1.267, 8.011, 4.411], [1.256, 0.886, 4.404], [-5.038, 7.121, 4.411], [2.52, 6.234, 5.651], [-0.004, 6.234, 5.661], [1.259, 5.345, 5.66], [-2.526, 6.231, 5.664], [-1.254, 1.785, 5.661], [0.003, 2.674, 5.677], [-3.788, 5.342, 5.666], [2.515, 2.673, 5.665], [-1.262, 5.345, 5.66], [1.257, 1.78, 5.661], [-1.265, 8.902, 5.68], [-0.008, 9.789, 5.675], [-2.525, 3.56, 6.9], [1.25, 8.017, 6.922], [1.255, 4.448, 6.922], [-0.002, 7.129, 6.921], [3.782, 4.458, 6.925], [-2.522, 7.125, 6.922], [2.524, 3.567, 6.919], [-1.267, 4.451, 6.92], [-3.782, 8.01, 6.918], [-0.006, 3.565, 6.943], [-0.006, 0.004, 6.945], [-1.26, 8.018, 6.953], [2.519, 6.218, 8.131], [1.253, 5.352, 8.153], [-2.519, 6.231, 8.171], [-1.263, 5.35, 8.181], [-0.009, 6.217, 8.184], [-1.258, 1.787, 8.189], [-3.775, 5.362, 8.201], [2.512, 2.675, 8.195], [1.258, 1.811, 8.194], [0.002, 9.787, 8.227], [-0.012, 2.668, 8.232], [-1.264, 8.925, 8.252], [1.26, 7.962, 9.354], [-2.51, 3.56, 9.34], [0.003, 7.16, 9.357], [-3.745, 7.973, 9.322], [2.508, 3.597, 9.381], [3.729, 4.435, 9.401], [-2.531, 7.107, 9.415], [-1.296, 4.444, 9.425], [1.216, 4.47, 9.443], [-0.042, 3.608, 9.476], [-1.294, 7.962, 9.52], [-4.976, 7.187, 9.534], [2.477, 6.23, 10.629], [1.29, 5.345, 10.682], [-4.476, 6.516, 11.075], [-1.702, 8.37, 11.144], [-0.584, 3.844, 11.206], [-1.98, 5.817, 11.307], [1.825, 3.11, 11.478], [-0.617, 1.349, 11.508], [0.6, 7.552, 11.525], [-3.333, 7.846, 11.827], [0.359, 5.085, 11.892], [-0.849, 9.606, 11.956], [-2.0, 3.379, 12.008], [-0.2, 6.045, 13.284], [3.554, 3.402, 13.314], [1.073, 1.607, 13.299], [-2.718, 4.296, 13.307], [-4.137, 6.286, 13.609], [-1.618, 8.058, 13.627], [2.157, 5.389, 13.694], [-0.349, 3.597, 13.694], [-1.777, 5.619, 14.001], [0.746, 7.384, 14.012], [-0.506, 1.152, 14.023], [2.009, 2.93, 14.035], [-1.151, 2.064, 15.465], [1.366, 3.839, 15.472], [-2.416, 6.52, 15.441], [0.1, 8.304, 15.44], [-0.047, 5.844, 15.815], [-2.565, 4.066, 15.816], [3.725, 3.177, 15.812], [1.21, 1.391, 15.822], [-0.203, 3.389, 16.183], [2.311, 5.17, 16.182], [-1.465, 7.844, 16.168], [-3.979, 6.063, 16.162], [-0.848, 4.302, 17.617], [1.666, 6.082, 17.613], [-2.103, 8.755, 17.607], [-4.622, 6.973, 17.61], [0.254, 8.081, 17.961], [-2.264, 6.298, 17.954], [-1.003, 1.854, 17.965], [1.516, 3.63, 17.97], [0.1, 5.63, 18.329], [-2.417, 3.845, 18.342], [3.881, 2.96, 18.326], [1.364, 1.176, 18.327]]}}], "notes_on_the_results": {"notes": ["the search could add or remove atoms at the chemical potentials given, as if from a reservoir, and the interface energy includes what that gained; had the two crystals been their only source, with pure elements left over, the same cells would give 5.67 J/m², or less if those elements reacted in turn"]}, "run_times": ["structure search with the learned potential PET-MAD, 2 runs (226 to 241 atoms): 846 to 1,575 s each on 16 vCPUs (AMD EPYC, Intel Xeon).", "r²SCAN relaxation in our DFT code, 2 runs (226 to 241 atoms): 313 to 356 s each on 16 vCPUs (Intel Xeon).", "r²SCAN single point in our DFT code (226 atoms): 877 s on 16 vCPUs (Intel Xeon).", "r²SCAN single point in our DFT code (241 atoms): 184 s on 16 vCPUs (Intel Xeon)."]}